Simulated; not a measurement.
{"formula": "CuFeS2", "space_group": "I-42d", "property": "relaxed structure and ground state", "method": {"name": "optB86b-vdW", "program": "VASP 6.6.1", "in_general": "The crystal is relaxed with density functional theory in VASP, a plane-wave PAW code, using optB86b-vdW, a nonlocal van der Waals functional, with spin. DFT starts from a learned potential's guess (PET-MAD or PET-OMat) where that lies near the starting structure, and from the starting structure too where the guess goes far. A few collinear magnetic orders are tried wherever a moment survives, and the relaxation keeps the starting symmetry unless such an order lowers it. All this is at 0 K, for perfectly ordered crystals, without zero-point energy, spin–orbit coupling or a Hubbard U. VASP gives the energies, forces and stresses, and our own optimiser moves the atoms and the cell, with the stress corrected for the finite cutoff.", "caveats": ["This functional's exchange is a GGA's, which makes a magnetic insulator's gap far too narrow, or closes it. In our test rev-vdW-DF2 gave NiCl₂ 1.0 eV, where HSE06 gave 4.2.", "The ground state's runs didn't search the filling of the open d or f shell, so a state of lower energy, perhaps with a gap, may have been missed."]}, "notes": ["This functional's exchange is a GGA's, which makes a magnetic insulator's gap far too narrow, or closes it. In our test rev-vdW-DF2 gave NiCl₂ 1.0 eV, where HSE06 gave 4.2."], "values": {"volume_Å3_per_atom": 17.56, "density_g_per_cm3": 4.34, "band_gap_eV": 0.0, "magnetic_order": "antiferromagnetic", "net_spin_moment_μB_per_formula_unit": 0.0, "largest_atomic_spin_moment_μB": 2.87}, "structure": {"cell": {"a": 5.223, "c": 10.296}, "sites": [["Cu", "4a", 0, 0, 0], ["Fe", "4b", 0, 0, 0.5], ["S", "8d", 0.2601, 0.25, 0.125]], "relaxed_in": "optB86b-vdW", "starting_structure": "a measured one from the Crystallography Open Database", "before_relaxation": {"space_group": "I-42d", "cell": {"a": 5.289, "c": 10.422}, "sites": [["Cu", "4a", 0, 0, 0], ["Fe", "4b", 0, 0, 0.5], ["S", "8d", 0.2574, 0.25, 0.125]]}}, "measured": ["Measured at an unlisted temperature: a = 5.289 Å and c = 10.422 Å (Elliot, Acta Crystallographica B, 2010; COD 2104742). The relaxed volume is 3.7% smaller. In the measured cell, the relaxed fractional coordinates put every atom within 0.02 Å of its measured place."], "notes_on_the_results": {"notes": ["Relaxed CuFeS₂: space group I-42d, 8 atoms in the primitive cell, 17.56 Å³ per atom, 4.34 g/cm³", "Neighbours: Cu has 4 S at 2.28 Å [CuS₄ tetrahedron]. Fe has 4 S at 2.22 Å [FeS₄ tetrahedron]. S has 2 Fe at 2.22 Å and 2 Cu at 2.28 Å. The shortest Cu–Cu distance is 3.67 Å, Cu–Fe 3.67 Å and Fe–Fe 3.67 Å.", "Elemental Fe couldn't be calculated in optB86b-vdW, so there is no formation energy.", "Magnetism: antiferromagnetic, with no net moment. Spins are opposed in all of the Fe–Fe pairs at 3.67 Å and in none at 5.22 Å. The spins form alternating (001) layers, 2.6 Å apart. The moments within atomic spheres, whose radii are about 0.4 of each atom's shortest bond and so grow with it, are Fe ±2.87 μB.", "This is the lowest state found from 12 collinear starts. On the structure relaxed from parallel spins, rougher runs with fewer k-points give the states these energies in meV per Fe, by the share of Fe–Fe pairs that are opposed: this order (all at 3.64 Å and none at 5.23 Å), −391; 3/4 at 3.64 Å and half at 5.23 Å, −307; half at 3.64 Å and all at 5.23 Å, −182; half at 3.64 Å and none at 5.23 Å, −174; parallel, 0. With each relaxed and with the full k-points, this state lies 395 meV per Fe below parallel spins. The list leaves out further states, from −72 up.", "Band gap (optB86b-vdW): none, as the valence and conduction bands overlap, by at least 0.07 eV. The density of states at the Fermi level, averaged over about 0.1 eV, is 0.17 per eV per atom."]}, "run_times": {"this_calculation": ["VASP, optB86b-vdW single point, 14 runs (8 atoms): from 44 s (200 k-points, light settings) to 3.4 min (400 k-points, spin-polarised) on 16 vCPUs, summing to 20 min.", "VASP, optB86b-vdW single point, 4 runs (16 atoms, spin-polarised, light settings): from 90 s to 3.9 min (both of those: 108 k-points) on 32 vCPUs (AMD EPYC), summing to 9.4 min.", "The learned potential PET-OMat, finite-difference Hessian to precondition DFT's relaxation, 6 runs: from 8 s to 13 s (both of those: 8 atoms) on 4 vCPUs (Intel Xeon), summing to 57 s.", "VASP, optB86b-vdW relaxation, 5 runs (8 atoms, spin-polarised): from 6.2 min (128 k-points, 4 steps) to 12 min (147 k-points, 5 steps) on 16 vCPUs, summing to 42 min.", "VASP, optB86b-vdW relaxation (16 atoms, 72 k-points, spin-polarised, 5 steps): 14 min on 32 vCPUs (AMD EPYC).", "VASP, optB86b-vdW single point with band energies (8 atoms, 400 k-points, bands at 551 k-points, spin-polarised): 12 min on 16 vCPUs (AMD EPYC).", "Together these used 33 vCPU-hours."]}}